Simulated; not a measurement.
{"material": "SrSn₀.₂₅Ti₀.₇₅O₃/AgNb₀.₂₅Sb₀.₇₅O₃ on AgTaO₃(001)", "family": "junctions of perovskite oxides", "design": {"substrate": "AgTaO3", "face": "001", "first": "SrSn0.25Ti0.75O3", "second": "AgNb0.25Sb0.75O3"}, "junction": "SrSn₀.₂₅Ti₀.₇₅O₃/AgNb₀.₂₅Sb₀.₇₅O₃ on AgTaO₃(001)", "structure": "perovskite", "substrate": "AgTaO₃", "face": "(001)", "method": {"program": "dft", "version": "0.2.0 for most permittivities and relaxations of superlattices", "settings": "PAW at 520 eV. Each layer is relaxed in r²SCAN as a strained bulk crystal. Its band edges are those of a dielectric-dependent hybrid, which is PBE0 with its share of exact exchange set once to the inverse of the layer's electronic permittivity in r²SCAN. r²SCAN adds the shifts from a finer k-mesh and from spin–orbit coupling. The potentials at the atoms of an r²SCAN superlattice line up the two layers, whose middles are held while the interfaces relax, and the barriers are the mean of its two interfaces'."}, "check_against_measurements": {"summary": "The barrier for holes was compared with five measured junctions (Schafranek et al., 2011; Treske et al., 2015; Baniecki et al., 2017; Kim et al., 2019; Hoffmann et al., 2026), which are too few for a verdict. Two of the five are photoemission values that their authors think 0.3 and 0.4 eV too small, and two more junctions were left out since laboratories disagree. Its mean error was 0.58 eV in a value, more than the measured values' mean size of 0.34 eV, and 0.43 eV in a change between two junctions, which beats predicting no change (0.73 eV) only through one of the five. Two barriers calculated as 1.1 eV were measured as 0.16 and 0.30 eV, and one calculated as −0.54 eV as 0.15 eV. HSE06, which hadn't been chosen beforehand, did better on the same five, with 0.37 eV in a value and 0.16 eV in a change. The barrier for electrons did worse than predicting no change, with a mean error of 1.2 eV on six junctions, whose values were derived from valence offsets and gaps, or from tunnelling fits that their authors call underestimates (Kim et al., 2017 and 2019; Cho et al., 2021). Alloys and the gaps are unchecked.", "properties": {"barrier for holes": {"bar": "missed, with too few cases, an error in a change of 0.43 eV, against a bar of 0.35 and 0.73 for predicting no change, and an error in a value of 0.58 eV, against a bar of 0.17", "least_change_taken_as_resolved": "0.75 eV"}}, "failed": {"barrier for electrons": "an error in a change of 0.83 eV, against a bar of 0.13 and 0.27 for predicting no change"}}, "warnings": "An alloy is one small ordered cell, the interfaces are undoped, and the atoms don't vibrate. Whether a layer could be grown, or would relax its strain, separate or take another structure, is untested. Each bulk layer keeps a centre of inversion, so a ferroelectric is calculated unpolarised. The superlattice's free planes can polarise. In five junctions with a titanate, barring their moves in the plane changed the r²SCAN line-up by up to 0.05 eV. Relaxed in the DFT code's r²SCAN, eleven alloys' lattice constants lay from 0.1% below to 0.8% above the interpolated ones, so an alloy's strains can be out by that much. Two B cations in equal amounts are in rock-salt order, whose gap may be far from a random alloy's. The layers share an AO plane at one interface and a BO₂ plane at the other, and the barriers are the mean of the two. Those planes leave no charge even where the cations' valences differ, so any electron gas is left out.", "definitions": "The barrier for electrons is the second layer's conduction edge less the first's, and that for holes is the first's valence edge less the second's. Of the four methods, the last is the result, and the only one that the check against measurements speaks of. The substrate only sets the lattice in the plane. Strain is positive under tension, against a lattice that in an alloy is interpolated linearly between calculated ones.", "barriers_from_the_first_layer_into_the_second_eV": {"r²SCAN": {"electrons": -0.807, "holes": -0.479}, "HSE06": {"electrons": -1.055, "holes": -0.291}, "dielectric-dependent hybrid": {"electrons": -1.082, "holes": -0.426}, "that hybrid with spin–orbit coupling": {"electrons": -1.076, "holes": -0.48}}, "calculated_alignment": "straddling (type I)", "layers": [{"material": "SrSn₀.₂₅Ti₀.₇₅O₃", "is_an_ordered_model_of_an_alloy": true, "strains_along_the_cell_vectors_in_the_plane_percent": [-0.34, -0.34], "principal_strains_in_the_plane_percent": [-0.34, -0.34], "strain_along_the_growth_percent": 0.68, "mean_bonds_A": {"Sn–O": 2.039, "Ti–O": 1.961}, "mean_B_O_B_angles_degrees": {"in the plane": 167.2, "across the plane": 180.0}, "electronic_permittivity_r2scan": 5.05, "share_of_exact_exchange": 0.198, "orbitals_of_the_edges_r2scan": {"valence": {"O 2p": 0.994, "Ti 3d": 0.006}, "conduction": {"Ti 3d": 1.0}}, "gap_eV": {"r²SCAN": 2.409, "HSE06": 3.517, "dielectric-dependent hybrid": 3.777, "that hybrid with spin–orbit coupling": 3.77}, "structure_before_relaxing_A": {"symbols": ["O", "O", "O", "O", "O", "O", "O", "O", "O", "O", "O", "O", "Sn", "Ti", "Ti", "Ti", "Sr", "Sr", "Sr", "Sr"], "cell": [[5.554, 0.0, 0.0], [0.0, 5.554, 0.0], [0.0, 0.0, 7.898167]], "positions": [[1.24965, 1.52735, -0.197439], [4.02665, 1.24965, 0.197439], [1.52735, 4.30435, -0.197439], [4.30435, 4.02665, 0.197439], [0.277721, 0.0, 1.974542], [2.499279, 2.777, 1.974542], [1.24965, 1.52735, 4.146523], [4.02665, 1.24965, 3.751644], [1.52735, 4.30435, 4.146523], [4.30435, 4.02665, 3.751644], [-0.277721, 0.0, 5.923626], [3.054721, 2.777, 5.923626], [0.0, 0.0, 0.0], [2.777, 2.777, 0.0], [0.0, 0.0, 3.949084], [2.777, 2.777, 3.949084], [2.777, 0.0, 1.974542], [0.0, 2.777, 1.974542], [2.777, 0.0, 5.923626], [0.0, 2.777, 5.923626]]}, "structure_after_relaxing_A": {"symbols": ["O", "O", "O", "O", "O", "O", "O", "O", "O", "O", "O", "O", "Sn", "Ti", "Ti", "Ti", "Sr", "Sr", "Sr", "Sr"], "cell": [[5.554, 0.0, 0.0], [0.0, 5.554, 0.0], [2.1e-05, 4.1e-05, 7.935814]], "positions": [[1.187868, 1.657497, 7.935862], [3.896543, 1.187848, -0.000207], [1.657477, 4.366193, 7.936021], [4.366152, 3.896545, -4.8e-05], [-0.000192, 0.000123, 2.037724], [2.777184, 2.776892, 1.998744], [1.467397, 1.311265, 3.967861], [4.242765, 1.467408, 3.968106], [1.311256, 4.086633, 3.967708], [4.086624, 4.242776, 3.967953], [5.554213, -8.2e-05, 5.89809], [2.776836, 2.777149, 5.93707], [-0.0, 0.0, 0.0], [2.777, 2.777, 0.0], [1e-05, 2.1e-05, 3.967907], [2.77701, 2.777021, 3.967907], [2.777027, 3.8e-05, 2.040965], [-2e-06, 2.777011, 2.040962], [2.776993, 3e-06, 5.894848], [2.3e-05, 2.77703, 5.894851]]}}, {"material": "AgNb₀.₂₅Sb₀.₇₅O₃", "is_an_ordered_model_of_an_alloy": true, "strains_along_the_cell_vectors_in_the_plane_percent": [0.43, 0.43], "principal_strains_in_the_plane_percent": [0.43, 0.43], "strain_along_the_growth_percent": -0.5, "mean_bonds_A": {"Nb–O": 1.993, "Sb–O": 1.996}, "mean_B_O_B_angles_degrees": {"in the plane": 158.7, "across the plane": 156.2}, "electronic_permittivity_r2scan": 5.47, "share_of_exact_exchange": 0.183, "orbitals_of_the_edges_r2scan": {"valence": {"O 2p": 0.392, "Ag 4d": 0.597}, "conduction": {"O 2s": 0.222, "O 2p": 0.257, "Nb 5s": 0.035, "Nb 4d": 0.012, "Sb 5s": 0.296, "Ag 5s": 0.156, "Ag 4d": 0.018}}, "gap_eV": {"r²SCAN": 1.123, "HSE06": 2.171, "dielectric-dependent hybrid": 2.269, "that hybrid with spin–orbit coupling": 2.214}, "structure_before_relaxing_A": {"symbols": ["O", "O", "O", "O", "O", "O", "O", "O", "O", "O", "O", "O", "Nb", "Sb", "Sb", "Sb", "Ag", "Ag", "Ag", "Ag"], "cell": [[5.554, 0.0, 0.0], [0.0, 5.554, 0.0], [0.0, 0.0, 7.799707]], "positions": [[1.24965, 1.52735, -0.195008], [4.02665, 1.24965, 0.195008], [1.52735, 4.30435, -0.195008], [4.30435, 4.02665, 0.195008], [0.277679, 0.0, 1.949927], [2.499321, 2.777, 1.949927], [1.24965, 1.52735, 4.094861], [4.02665, 1.24965, 3.704846], [1.52735, 4.30435, 4.094861], [4.30435, 4.02665, 3.704846], [-0.277679, 0.0, 5.84978], [3.054679, 2.777, 5.84978], [0.0, 0.0, 0.0], [2.777, 2.777, 0.0], [0.0, 0.0, 3.899854], [2.777, 2.777, 3.899854], [2.777, 0.0, 1.949927], [0.0, 2.777, 1.949927], [2.777, 0.0, 5.84978], [0.0, 2.777, 5.84978]]}, "structure_after_relaxing_A": {"symbols": ["O", "O", "O", "O", "O", "O", "O", "O", "O", "O", "O", "O", "Nb", "Sb", "Sb", "Sb", "Ag", "Ag", "Ag", "Ag"], "cell": [[5.554, 0.0, 0.0], [0.0, 5.554, 0.0], [-0.007636, -0.066274, 7.780534]], "positions": [[1.5072, 1.204523, 7.52303], [4.278008, 1.509469, 0.268243], [1.268356, 3.978258, 7.51229], [4.039164, 4.283204, 0.257503], [0.373672, -0.014339, 1.955433], [2.332765, 2.783246, 1.949997], [1.181618, 1.558721, 4.200703], [3.952983, 1.152473, 3.572182], [1.593381, 4.335253, 4.208352], [4.364746, 3.929005, 3.57983], [5.172692, -0.051935, 5.8251], [3.213599, 2.70448, 5.830537], [0.0, 0.0, -0.0], [2.777, 2.777, -0.0], [-0.003818, -0.033137, 3.890267], [2.773182, 2.743863, 3.890267], [2.763176, -0.046448, 1.9311], [-0.01875, 2.734602, 1.923342], [2.783188, -0.019826, 5.849434], [0.011114, 2.753124, 5.857191]]}}], "superlattice": {"thicknesses_A": {"AgNb₀.₂₅Sb₀.₇₅O₃": 21.4, "SrSn₀.₂₅Ti₀.₇₅O₃": 25.8}, "atoms_held": [1, 3, 6, 8, 11, 14, 17, 20, 23, 26, 29, 31, 34, 36, 39, 42, 45, 48, 51, 53, 56, 59, 63, 66, 70, 73, 76, 79, 82, 85, 89, 92, 95, 98, 102, 105, 108, 111, 115, 118], "structure_before_relaxing_A": {"symbols": ["O", "O", "O", "O", "O", "O", "O", "O", "O", "O", "O", "O", "O", "O", "O", "O", "O", "O", "O", "O", "O", "O", "O", "O", "O", "O", "O", "O", "O", "O", "O", "O", "O", "Nb", "Nb", "Nb", "Sb", "Sb", "Sb", "Sb", "Sb", "Sb", "Sb", "Sb", "Ag", "Ag", "Ag", "Ag", "Ag", "Ag", "Ag", "Ag", "Ag", "Ag", "Ag", "O", "O", "O", "O", "O", "O", "O", "O", "O", "O", "O", "O", "O", "O", "O", "O", "O", "O", "O", "O", "O", "O", "O", "O", "O", "O", "O", "O", "O", "O", "O", "O", "O", "O", "O", "O", "O", "O", "O", "Sn", "Sn", "Sn", "Ti", "Ti", "Ti", "Ti", "Ti", "Ti", "Ti", "Ti", "Ti", "Ti", "Sr", "Sr", "Sr", "Sr", "Sr", "Sr", "Sr", "Sr", "Sr", "Sr", "Sr", "Sr", "Sr"], "cell": [[5.554, 0.0, 0.0], [0.0, 5.554, 0.0], [-0.020931, -0.18212, 47.187864]], "positions": [[1.493905, 1.088677, 46.93036], [1.5072, 1.204523, 7.52303], [1.499564, 1.138249, 15.303564], [4.270372, 1.443195, 8.048777], [4.262736, 1.376921, 15.829311], [1.255061, 3.862412, 46.91962], [1.268356, 3.978258, 7.51229], [1.26072, 3.911984, 15.292824], [4.031528, 4.21693, 8.038037], [4.023892, 4.150656, 15.818571], [0.373672, 5.539661, 1.955433], [0.366036, 5.473387, 9.735967], [0.3584, 5.407113, 17.516501], [2.332765, 2.783246, 1.949997], [2.325129, 2.716972, 9.730531], [2.317493, 2.650698, 17.511065], [1.181618, 1.558721, 4.200703], [1.173982, 1.492447, 11.981237], [1.166346, 1.426173, 19.761771], [3.952983, 1.152473, 3.572182], [3.945347, 1.086199, 11.352716], [3.937711, 1.019925, 19.13325], [1.593381, 4.335253, 4.208352], [1.585745, 4.268979, 11.988886], [1.578109, 4.202705, 19.76942], [4.364746, 3.929005, 3.57983], [4.35711, 3.862731, 11.360364], [4.349474, 3.796457, 19.140898], [5.172692, 5.502065, 5.8251], [5.165056, 5.435791, 13.605634], [3.213599, 2.70448, 5.830537], [3.205963, 2.638206, 13.611071], [3.198327, 2.571932, 21.391605], [0.0, -0.0, 0.0], [5.546364, 5.487726, 7.780534], [5.538728, 5.421452, 15.561068], [2.769364, 2.710726, 7.780534], [2.761728, 2.644452, 15.561068], [5.550182, 5.520863, 3.890267], [5.542546, 5.454589, 11.670801], [5.53491, 5.388315, 19.451335], [2.773182, 2.743863, 3.890267], [2.765546, 2.677589, 11.670801], [2.75791, 2.611315, 19.451335], [2.763176, 5.507552, 1.9311], [2.75554, 5.441278, 9.711634], [2.747904, 5.375004, 17.492168], [5.53525, 2.734602, 1.923342], [5.527614, 2.668328, 9.703876], [5.519978, 2.602054, 17.48441], [2.783188, -0.019826, 5.849434], [2.775552, 5.4679, 13.629968], [0.011114, 2.753124, 5.857191], [0.003478, 2.68685, 13.637725], [-0.004158, 2.620576, 21.418259], [1.166854, 1.475213, 23.38047], [1.166874, 1.475254, 31.316284], [1.166895, 1.475295, 39.252098], [3.87555, 1.005605, 23.380215], [3.87557, 1.005646, 31.316029], [3.875591, 1.005687, 39.251843], [3.875613, 1.005728, 47.187657], [1.636463, 4.183909, 23.380629], [1.636484, 4.18395, 31.316443], [1.636505, 4.183991, 39.252257], [4.345158, 3.714302, 23.380374], [4.34518, 3.714343, 31.316188], [4.3452, 3.714384, 39.252002], [4.345222, 3.714425, 47.187816], [5.532815, 5.37188, 25.418146], [5.532836, 5.371921, 33.35396], [5.532857, 5.371962, 41.289774], [2.75619, 2.594649, 25.379166], [2.756212, 2.59469, 33.31498], [2.756232, 2.594731, 41.250794], [1.446404, 1.129022, 27.348283], [1.446425, 1.129063, 35.284097], [1.446446, 1.129104, 43.219911], [4.221772, 1.285165, 27.348528], [4.221792, 1.285206, 35.284342], [4.221814, 1.285247, 43.220156], [1.290262, 3.90439, 27.34813], [1.290284, 3.904431, 35.283944], [1.290305, 3.904472, 43.219758], [4.06563, 4.060533, 27.348375], [4.065651, 4.060574, 35.284189], [4.065672, 4.060615, 43.220003], [5.533198, 5.371634, 21.342698], [5.533219, 5.371675, 29.278512], [5.53324, 5.371716, 37.214326], [5.533262, 5.371757, 45.15014], [2.755842, 2.594906, 29.317492], [2.755864, 2.594947, 37.253306], [2.755884, 2.594988, 45.18912], [5.533007, 5.371757, 23.380422], [5.533028, 5.371798, 31.316236], [5.533049, 5.371839, 39.25205], [2.756007, 2.594757, 23.380422], [2.756028, 2.594798, 31.316236], [2.756049, 2.594839, 39.25205], [2.777, 2.777, 0.0], [5.533017, 5.371778, 27.348329], [5.533038, 5.371819, 35.284143], [5.533058, 5.37186, 43.219957], [2.756016, 2.594778, 27.348329], [2.756038, 2.594819, 35.284143], [2.756058, 2.59486, 43.219957], [2.756034, 5.371795, 25.421387], [2.756054, 5.371836, 33.357201], [2.756076, 5.371877, 41.293015], [5.533005, 2.594768, 25.421384], [5.533026, 2.594809, 33.357198], [5.533047, 2.59485, 41.293012], [2.755978, 5.371719, 21.339456], [2.755999, 5.37176, 29.27527], [2.75602, 5.371801, 37.211084], [2.756042, 5.371842, 45.146898], [5.53303, 2.594787, 29.275273], [5.533051, 2.594828, 37.211087], [5.533072, 2.594869, 45.146901]]}, "structure_after_relaxing_A": {"symbols": ["O", "O", "O", "O", "O", "O", "O", "O", "O", "O", "O", "O", "O", "O", "O", "O", "O", "O", "O", "O", "O", "O", "O", "O", "O", "O", "O", "O", "O", "O", "O", "O", "O", "Nb", "Nb", "Nb", "Sb", "Sb", "Sb", "Sb", "Sb", "Sb", "Sb", "Sb", "Ag", "Ag", "Ag", "Ag", "Ag", "Ag", "Ag", "Ag", "Ag", "Ag", "Ag", "O", "O", "O", "O", "O", "O", "O", "O", "O", "O", "O", "O", "O", "O", "O", "O", "O", "O", "O", "O", "O", "O", "O", "O", "O", "O", "O", "O", "O", "O", "O", "O", "O", "O", "O", "O", "O", "O", "O", "Sn", "Sn", "Sn", "Ti", "Ti", "Ti", "Ti", "Ti", "Ti", "Ti", "Ti", "Ti", "Ti", "Sr", "Sr", "Sr", "Sr", "Sr", "Sr", "Sr", "Sr", "Sr", "Sr", "Sr", "Sr", "Sr"], "cell": [[5.554, 0.0, 0.0], [0.0, 5.554, 0.0], [-0.020931, -0.18212, 47.187864]], "positions": [[1.469314, 1.146067, 46.90022], [1.5072, 1.204523, 7.52303], [1.5098, 1.123045, 15.277103], [4.270372, 1.443195, 8.048777], [4.277482, 1.388043, 15.795198], [1.26116, 3.915383, 46.904318], [1.268356, 3.978258, 7.51229], [1.24425, 3.891726, 15.335327], [4.031528, 4.21693, 8.038037], [4.006822, 4.158104, 15.830595], [0.349226, 5.576759, 1.956679], [0.366036, 5.473387, 9.735967], [0.325782, 5.48857, 17.501563], [2.434919, 2.798497, 1.919826], [2.325129, 2.716972, 9.730531], [2.345989, 2.511873, 17.51155], [1.153384, 1.585345, 4.168582], [1.173982, 1.492447, 11.981237], [1.194418, 1.385492, 19.845024], [3.925049, 1.114005, 3.569454], [3.945347, 1.086199, 11.352716], [3.891067, 0.944127, 19.313141], [1.621638, 4.363741, 4.171715], [1.585745, 4.268979, 11.988886], [1.62717, 4.236255, 19.609299], [4.410533, 3.896556, 3.56971], [4.35711, 3.862731, 11.360364], [4.369389, 3.772047, 19.076143], [5.179426, 5.49986, 5.828003], [5.165056, 5.435791, 13.605634], [3.20174, 2.704473, 5.818601], [3.205963, 2.638206, 13.611071], [3.076079, 2.686593, 21.379812], [0.005893, -0.082264, 0.027979], [5.546364, 5.487726, 7.780534], [5.53658, 5.429759, 15.552117], [2.769364, 2.710726, 7.780534], [2.76323, 2.63967, 15.559829], [5.55059, 5.520003, 3.895397], [5.542546, 5.454589, 11.670801], [5.546021, 5.371385, 19.428982], [2.775145, 2.742294, 3.861889], [2.765546, 2.677589, 11.670801], [2.767756, 2.613847, 19.454113], [2.796274, 5.475346, 1.856599], [2.75554, 5.441278, 9.711634], [2.75835, 5.383485, 17.484553], [5.555654, 2.715768, 1.848776], [5.527614, 2.668328, 9.703876], [5.543149, 2.597059, 17.47202], [2.781552, -0.01402, 5.840237], [2.775552, 5.4679, 13.629968], [0.00717, 2.758696, 5.848098], [0.003478, 2.68685, 13.637725], [-0.044147, 2.63159, 21.551743], [1.25992, 1.399711, 23.222761], [1.166874, 1.475254, 31.316284], [1.166131, 1.474098, 39.223644], [3.939886, 1.090726, 23.538471], [3.87557, 1.005646, 31.316029], [3.882883, 1.011136, 39.294571], [4.260216, 1.387287, 47.229238], [1.564367, 4.144247, 23.402262], [1.636484, 4.18395, 31.316443], [1.639207, 4.18483, 39.223846], [4.211391, 3.864254, 23.676224], [4.34518, 3.714343, 31.316188], [4.340247, 3.718334, 39.295191], [4.009737, 4.157631, 47.229414], [5.681192, 5.482654, 25.445014], [5.532836, 5.371921, 33.35396], [5.633238, 5.386693, 41.301342], [2.605399, 2.543576, 25.394191], [2.756212, 2.59469, 33.31498], [2.666288, 2.607126, 41.262405], [1.439596, 1.169298, 27.465246], [1.446425, 1.129063, 35.284097], [1.407683, 1.187747, 43.324945], [4.199139, 1.296441, 27.329027], [4.221792, 1.285206, 35.284342], [4.179798, 1.262865, 43.142942], [1.310732, 3.942622, 27.389949], [1.290284, 3.904431, 35.283944], [1.317622, 3.96736, 43.328297], [4.095834, 4.061522, 27.27014], [4.065651, 4.060574, 35.284189], [4.106826, 4.043894, 43.146641], [5.25707, 5.174336, 21.348668], [5.48013, 5.366487, 29.283445], [5.53324, 5.371716, 37.214326], [5.353444, 5.412409, 45.189558], [2.798936, 2.633276, 29.327153], [2.755864, 2.594947, 37.253306], [2.924836, 2.626916, 45.188733], [5.521943, 5.386984, 23.393934], [5.533028, 5.371798, 31.316236], [5.535425, 5.367098, 39.257762], [2.762563, 2.624053, 23.470683], [2.756028, 2.594798, 31.316236], [2.739732, 2.591184, 39.257574], [2.763085, 2.664333, 0.004103], [5.537451, 5.31366, 27.345448], [5.533038, 5.371819, 35.284143], [5.518421, 5.290241, 43.231235], [2.741941, 2.52621, 27.380981], [2.756038, 2.594819, 35.284143], [2.764433, 2.511216, 43.237973], [2.757872, 5.343891, 25.444134], [2.756054, 5.371836, 33.357201], [2.750987, 5.332488, 41.295127], [5.536797, 2.565575, 25.41609], [5.533026, 2.594809, 33.357198], [5.533868, 2.558663, 41.295781], [2.725221, 5.474293, 21.545881], [2.765608, 5.338366, 29.283366], [2.75602, 5.371801, 37.211084], [2.750645, 5.2819, 45.154268], [5.521942, 2.573803, 29.279189], [5.533051, 2.594828, 37.211087], [5.52776, 2.508192, 45.154461]]}}, "run_times": ["r²SCAN relaxation of a strained layer in the DFT code, 4 runs (20 atoms): 38 to 83 s each on 16 vCPUs (AMD EPYC).", "r²SCAN bands and permittivity of a strained layer in the DFT code, 2 runs (20 atoms): 139 to 174 s each on 16 vCPUs (AMD EPYC, Intel Xeon).", "r²SCAN, HSE06, dielectric-dependent hybrid and spin–orbit levels of a strained layer in the DFT code, 2 runs (20 atoms): 203 to 223 s each on 16 vCPUs (Intel Xeon).", "r²SCAN relaxation of the superlattice (120 atoms): 627 s on 16 vCPUs (AMD EPYC)."]}